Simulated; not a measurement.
{"formula": "Ba3IrO6", "space_group": "P4/mnc", "property": "infrared spectrum", "method": {"name": "r²SCAN, from the harmonic vibrations at Γ and the Born charges, with those charges from Berry phases, and with the electronic permittivity in HSE06", "program": "dft", "known_error": "In our tests of r²SCAN on 200 measured infrared and Raman lines of 41 crystals, half of the frequencies were within 1.6% and nine in ten within 7%, soft ones worst, but no intensity was compared with a measurement; none of those tests was on a magnet."}, "notes": ["In our tests HSE06's electronic permittivity was 5% below the measured one in MnO, and 7 to 25% below PBEsol+U's in four oxides.", "By symmetry, the optical modes are 3A1g + 3B1g + 2B2g + 6Eg, seen in Raman spectra alone; 4A2u + 11Eu, seen in infrared spectra alone; and 4A1u + 4A2g + 2B1u + B2u, seen in neither.", "Only a few kinds of bond are examined in naming a mode's motion, so it may also stretch others.", "The magnetic order has less symmetry than the atoms, and the modes are averaged over its domains, so any splitting that it causes is left out.", "The lines are at their harmonic, transverse frequencies, and a negative one is imaginary. Stability away from Γ wasn't calculated. Intensities are areas, averaged over directions and for a mole of the formula as it's written. A relative one has the largest as 100, and is null where symmetry forbids the line. Brackets give the direction of the field that is absorbed. Only the main shares of the kinetic energy are given.", "The values leave out spin–orbit coupling.", "The remaining notes are on the crystal's structure and ground state.", "The magnetic orders were compared without spin–orbit coupling, which is strong on Ir, and can change which is lowest.", "r²SCAN can choose the wrong magnetic order, or give one to a crystal that really has none."], "caution": "Some of these results are doubtful; see the notes after them.", "structure": {"cell": {"a": 6.134, "c": 8.931}, "sites": [["Ba", "2a", 0, 0, 0], ["Ba", "4d", 0, 0.5, 0.25], ["Ir", "2b", 0, 0, 0.5], ["O", "4e", 0, 0, 0.2821], ["O", "8h", 0.2229, 0.3521, 0]], "relaxed_in": "r²SCAN", "starting_structure": "a calculated one from the Alexandria database"}, "values": {"infrared_active_lines": 15, "strongest_line_cm-1": null, "as_calculated_for_the_unstable_structure": {"strongest_line_cm-1": 552, "its_intensity_km_per_mol": 4343, "total_intensity_km_per_mol": 10648, "highest_polar_longitudinal_frequency_cm-1": 693, "lines": [{"frequency_cm-1": -78, "symmetry": "Eg", "relative_intensity": null, "raman_active": true, "kinetic_energy": "O 77%, Ba 23%", "motion": "turns IrO₆ groups"}, {"frequency_cm-1": 8, "symmetry": "Eu (⊥ c)", "relative_intensity": 1, "raman_active": false, "kinetic_energy": "Ba 79%"}, {"frequency_cm-1": 37, "symmetry": "Eg", "relative_intensity": null, "raman_active": true, "kinetic_energy": "Ba 89%"}, {"frequency_cm-1": 58, "symmetry": "Eu (⊥ c)", "relative_intensity": 10, "raman_active": false, "kinetic_energy": "Ba 46%, Ir 34%, O 21%"}, {"frequency_cm-1": 66, "symmetry": "B1u", "relative_intensity": null, "raman_active": false, "kinetic_energy": "Ba 96%"}, {"frequency_cm-1": 87, "symmetry": "Eu (⊥ c)", "relative_intensity": 4, "raman_active": false, "kinetic_energy": "Ba 50%, Ir 36%"}, {"frequency_cm-1": 94, "symmetry": "A1u", "relative_intensity": null, "raman_active": false, "kinetic_energy": "Ba 50%, Ir 42%"}, {"frequency_cm-1": 95, "symmetry": "B1g", "relative_intensity": null, "raman_active": true, "kinetic_energy": "Ba 100%"}, {"frequency_cm-1": 101, "symmetry": "Eg", "relative_intensity": null, "raman_active": true, "kinetic_energy": "Ba 79%, O 21%"}, {"frequency_cm-1": 106, "symmetry": "A2u (∥ c)", "relative_intensity": 5, "raman_active": false, "kinetic_energy": "Ba 71%, Ir 20%"}, {"frequency_cm-1": 110, "symmetry": "A2g", "relative_intensity": null, "raman_active": false, "kinetic_energy": "Ba 74%, O 26%"}, {"frequency_cm-1": 123, "symmetry": "Eg", "relative_intensity": null, "raman_active": true, "kinetic_energy": "O 92%", "motion": "turns IrO₆ groups"}, {"frequency_cm-1": 132, "symmetry": "Eu (⊥ c)", "relative_intensity": 10, "raman_active": false, "kinetic_energy": "Ba 78%"}, {"frequency_cm-1": 134, "symmetry": "Eu (⊥ c)", "relative_intensity": 0, "raman_active": false, "kinetic_energy": "Ba 78%"}, {"frequency_cm-1": 151, "symmetry": "A2u (∥ c)", "relative_intensity": 9, "raman_active": false, "kinetic_energy": "Ba 69%, O 16%, Ir 16%"}, {"frequency_cm-1": 160, "symmetry": "A1u", "relative_intensity": null, "raman_active": false, "kinetic_energy": "Ba 48%, Ir 38%"}, {"frequency_cm-1": 166, "symmetry": "A2g", "relative_intensity": null, "raman_active": false, "kinetic_energy": "O 74%, Ba 26%", "motion": "turns IrO₆ groups"}, {"frequency_cm-1": 180, "symmetry": "A1g", "relative_intensity": null, "raman_active": true, "kinetic_energy": "O 100%", "motion": "turns IrO₆ groups"}, {"frequency_cm-1": 231, "symmetry": "Eu (⊥ c)", "relative_intensity": 0, "raman_active": false, "kinetic_energy": "O 96%", "motion": "bends IrO₆ groups"}, {"frequency_cm-1": 235, "symmetry": "B1u", "relative_intensity": null, "raman_active": false, "kinetic_energy": "O 96%", "motion": "bends IrO₆ groups"}, {"frequency_cm-1": 249, "symmetry": "Eu (⊥ c)", "relative_intensity": 0, "raman_active": false, "kinetic_energy": "O 95%", "motion": "bends IrO₆ groups"}, {"frequency_cm-1": 284, "symmetry": "B2u", "relative_intensity": null, "raman_active": false, "kinetic_energy": "O 100%", "motion": "bends IrO₆ groups"}, {"frequency_cm-1": 318, "symmetry": "A2u (∥ c)", "relative_intensity": 23, "raman_active": false, "kinetic_energy": "O 68%, Ir 31%", "motion": "bends IrO₆ groups"}, {"frequency_cm-1": 323, "symmetry": "Eu (⊥ c)", "relative_intensity": 30, "raman_active": false, "kinetic_energy": "O 68%, Ir 31%", "motion": "bends IrO₆ groups"}, {"frequency_cm-1": 333, "symmetry": "Eg", "relative_intensity": null, "raman_active": true, "kinetic_energy": "O 100%", "motion": "bends IrO₆ groups"}, {"frequency_cm-1": 339, "symmetry": "Eu (⊥ c)", "relative_intensity": 0, "raman_active": false, "kinetic_energy": "O 72%, Ir 25%", "motion": "bends IrO₆ groups"}, {"frequency_cm-1": 348, "symmetry": "Eg", "relative_intensity": null, "raman_active": true, "kinetic_energy": "O 100%", "motion": "bends IrO₆ groups"}, {"frequency_cm-1": 371, "symmetry": "B1g", "relative_intensity": null, "raman_active": true, "kinetic_energy": "O 100%", "motion": "bends IrO₆ groups"}, {"frequency_cm-1": 390, "symmetry": "B2g", "relative_intensity": null, "raman_active": true, "kinetic_energy": "O 100%", "motion": "bends IrO₆ groups"}, {"frequency_cm-1": 403, "symmetry": "A1u", "relative_intensity": null, "raman_active": false, "kinetic_energy": "O 88%", "motion": "bends IrO₆ groups"}, {"frequency_cm-1": 539, "symmetry": "A1g", "relative_intensity": null, "raman_active": true, "kinetic_energy": "O 100%", "motion": "stretches Ir–O antisymmetrically"}, {"frequency_cm-1": 544, "symmetry": "Eu (⊥ c)", "relative_intensity": 3, "raman_active": false, "kinetic_energy": "O 91%", "motion": "stretches Ir–O antisymmetrically"}, {"frequency_cm-1": 552, "symmetry": "A2u (∥ c)", "relative_intensity": 49, "raman_active": false, "kinetic_energy": "O 94%", "motion": "stretches Ir–O antisymmetrically"}, {"frequency_cm-1": 552, "symmetry": "Eu (⊥ c)", "relative_intensity": 100, "raman_active": false, "kinetic_energy": "O 92%", "motion": "stretches Ir–O antisymmetrically"}, {"frequency_cm-1": 562, "symmetry": "B1g", "relative_intensity": null, "raman_active": true, "kinetic_energy": "O 100%", "motion": "stretches Ir–O antisymmetrically"}, {"frequency_cm-1": 565, "symmetry": "A1u", "relative_intensity": null, "raman_active": false, "kinetic_energy": "O 91%", "motion": "stretches Ir–O antisymmetrically"}, {"frequency_cm-1": 577, "symmetry": "B2g", "relative_intensity": null, "raman_active": true, "kinetic_energy": "O 100%", "motion": "stretches Ir–O antisymmetrically"}, {"frequency_cm-1": 628, "symmetry": "A2g", "relative_intensity": null, "raman_active": false, "kinetic_energy": "O 99%", "motion": "stretches Ir–O antisymmetrically"}, {"frequency_cm-1": 717, "symmetry": "A2g", "relative_intensity": null, "raman_active": false, "kinetic_energy": "O 100%", "motion": "stretches Ir–O symmetrically"}, {"frequency_cm-1": 733, "symmetry": "A1g", "relative_intensity": null, "raman_active": true, "kinetic_energy": "O 100%", "motion": "stretches Ir–O symmetrically"}]}}, "ground_state": {"method": "r²SCAN", "program": "dft", "energy_above_hull_meV_per_atom": 17, "magnetic_order": "antiferromagnetic"}, "notes_on_the_results": {"notes": ["No line or strength counts as a value, since the structure is unstable.", "The Born charges, as means over directions and each element's atoms, are 3.06 for Ba, 6.51 for Ir and −2.62 for O. A line's dipole needn't follow from the mean Born charges, since their principal values run from 2.33 to 3.84 for Ba and from −4.50 to −1.62 for O.", "An imaginary frequency means that in r²SCAN the crystal would distort along that vibration. Moving the atoms along the vibration at 78i cm⁻¹ would lower the space group to C2/c or P2_1/c, or further, depending on how its components are combined.", "The polar mode at 8 cm⁻¹ is so soft that a small error in the forces would move it far.", "The remaining notes are on the crystal's structure and ground state.", "The crystal lies 17 meV per atom above another structure of this formula, one from OQMD in space group C2/m.", "Without a U, the gap in r²SCAN of a compound with moments on an open d shell can be several times too narrow."]}, "run_times": {"this_property": ["r²SCAN finite-difference Γ-point phonons with their ground state (40 atoms, 54 k-points, spin-polarised): 64 min on 16 vCPUs (AMD EPYC).", "r²SCAN single point with Berry-phase polarisation, 20 runs (40 atoms, 5×5×5 k-mesh, spin-polarised): 5.7 to 16 min each on 16 vCPUs (AMD EPYC), summing to 4.1 h.", "HSE06 single point (40 atoms, 3×3×3 k-mesh, spin-polarised): 1.7 min on 16 vCPUs (AMD EPYC).", "HSE06 DFPT permittivity and Born charges with their ground state (40 atoms, 3×3×3 k-mesh, further k-points of its own for the field's response, spin-polarised): 20 min on 32 vCPUs (AMD EPYC).", "Together these used 94 vCPU-hours."]}}